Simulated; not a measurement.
{"reaction": "SbH3 → SbH2 + H", "what": "Loss of H from antimony trihydride as a radical, in the gas", "about": "Each species is calculated as one uncharged molecule in vacuum, in its lowest form found, whatever its form in a real solid, liquid or vapour. Molecules are chosen to fill series, and some have never been made.", "series": ["Loss of H from MH3 as a radical, in the gas", "Loss of X from SbH2X as a radical, in the gas", "Loss of X from SbX3 as a radical, in the gas", "Loss of H from SbHZ2 as a radical, in the gas", "Loss of H from SbHₙ as a radical, in the gas"], "method": {"program": "The DFT code, in Gaussian basis sets, with all electrons and scalar relativity (X2C).", "structures": "Shapes, conformers and spins were searched with the learned potential OrbMol-v2. The lowest few of each spin were then relaxed in PBE0-D3(BJ), which also gave the harmonic vibrations. That used x2c-TZVPPall on C and H, and the energies' basis on other atoms.", "energies": "Single points on those structures, each with a search for lower electronic states, in x2c-TZVPPall (quadruple zeta from K on) with added diffuse functions, and with no counterpoise correction. Open shells are unrestricted, and so is a singlet where that lowers it. Each species has the spin that is lowest in ωB97M-V, which is the main method. ωB97M(2) is a double hybrid.", "CCSD(T)": "On restricted Hartree–Fock orbitals, in x2c-TZVPPall, plus MP2's change on going to x2c-QZVPPall with added diffuse functions. Hf to Hg instead have cc-pwCVTZ-PP and cc-pwCVQZ-PP, with core potentials. The valence is correlated, with any shells just under it, and the rest is frozen. It isn't extrapolated to a complete basis.", "thermal_terms": "An ideal gas at 1 bar, of rigid rotors with PBE0-D3(BJ)'s unscaled harmonic vibrations. The entropy of modes under about 100 cm⁻¹ is damped by Grimme's formula. Only one conformer counts, so entropies and free energies of floppy molecules are rough. All the methods share these terms, and the spin–orbit shift.", "charges_and_bond_orders": "Intrinsic charges and spin populations come from the DFT code's own form of intrinsic atomic orbitals, and bond orders are Wiberg–Mayer indices in similar orbitals.", "spin_orbit_coupling": "Its shift is that of self-consistent two-component PBE0, in a triple-zeta basis with spin–orbit core potentials on heavy atoms. A light degenerate radical has its first-order lowering instead, and a free F, Cl or Br atom has its hydride's shift plus that lowering (an atom's from the DFT code's built-in PBE atom)."}, "check_against_measurements": "On 36 measured main-group bond enthalpies (nearly all to H, halogens or alkyls, and none of them to Ga or In), ωB97M-V is off by a mean of 10 kJ/mol (3.1%), and passes the marks that were set beforehand. Its changes between like molecules are 18% off, and 40 of the 40 clear ones have the right sign. The other methods' mean errors are PBE0-D3(BJ) 4.7% on 39, r²SCAN-D4 5.4% on 39, ωB97M(2) 3.3%, CCSD(T) 3.3% on 38. Cases that the two ωB97M functionals were probably fitted to don't count for those.", "check_of_the_search": "Of 139 random reactions that were searched again, with 2.5 times the effort and other random starts, 0 of 263 species and 2 of 32 saddles came out over 4 kJ/mol lower. The largest fall in a barrier was 41 kJ/mol (13%). The reaction enthalpies moved by a mean of 0.1 kJ/mol (0.04%). That leaves out 1 whose repeat hadn't ended.", "products_less_reactants": {"enthalpy_at_298_K_kJ_per_mol": {"ωB97M-V": 274.9, "PBE0-D3(BJ)": 269.1, "r²SCAN-D4": 270.4, "ωB97M(2)": 278.4, "CCSD(T)": 277.3}, "agreement": "The 5 values agree on its sign. They span 9 kJ/mol, or 3% of ωB97M-V's.", "its_parts_kJ_per_mol": {"ωB97M-V electronic energy": 291.8, "spin–orbit shift": -0.9, "PBE0-D3(BJ) zero-point energy": -21.8, "heating to 298 K": 5.8}, "PBE0-D3(BJ)_entropy_at_298_K_J_per_mol_K": 116, "ωB97M-V_Gibbs_energy_at_1_bar_kJ_per_mol": {"298 K": 240, "500 K": 216, "700 K": 191}, "D3(BJ)_dispersion's_part_of_PBE0's_value_kJ_per_mol": 1.3}, "the_broken_bond_in_PBE0-D3(BJ)": {"ligand": "H", "distances_Å": {"Sb–H": 1.708}, "bond_order": 0.99, "relaxed_force_constant_N_per_m": 228, "ligand's_intrinsic_charge_e": -0.09, "ligand's_Bader_charge_e": -0.32, "electronic_energy_to_part_the_unrelaxed_fragments_kJ_per_mol": 285, "their_relaxation_afterwards_kJ_per_mol": {"the rest": 0, "the ligand": 0}}, "ceilings_on_the_rate": {"method": "A rough ceiling, as no path was searched: the equilibrium constant, times the rate at which the two products would rejoin if every collision of hard spheres 5 Å across did so, and at most kT/h. A barrier to rejoining, a change of spin or the need to line up makes the real rate lower, perhaps by powers of ten. It's the forward rate alone, in the high-pressure limit, so a small molecule at a reactor's pressure can be far slower, and a surface far faster. The rates aren't checked against measurements, and an error of 10 kJ/mol changes one 8-fold at 300 °C. The methods share their entropies, whose error can be tenfold too, and isn't in the spread.", "200 °C": {"log10_of_the_rate_per_s": {"ωB97M-V": -13.6, "PBE0-D3(BJ)": -13.0, "r²SCAN-D4": -13.1, "ωB97M(2)": -14.0, "CCSD(T)": -13.9}, "spread_across_methods_in_powers_of_ten": 1.0, "in_ωB97M-V": {"set_by": "the products' parting", "ΔH_kJ_per_mol": 277, "log10_of_the_prefactor_of_exp(−ΔH/RT)_per_s": 17.0}}, "300 °C": {"log10_of_the_rate_per_s": {"ωB97M-V": -8.3, "PBE0-D3(BJ)": -7.8, "r²SCAN-D4": -7.9, "ωB97M(2)": -8.6, "CCSD(T)": -8.5}, "spread_across_methods_in_powers_of_ten": 0.8, "in_ωB97M-V": {"set_by": "the products' parting", "ΔH_kJ_per_mol": 278, "log10_of_the_prefactor_of_exp(−ΔH/RT)_per_s": 17.0}}, "400 °C": {"log10_of_the_rate_per_s": {"ωB97M-V": -4.6, "PBE0-D3(BJ)": -4.1, "r²SCAN-D4": -4.2, "ωB97M(2)": -4.9, "CCSD(T)": -4.8}, "spread_across_methods_in_powers_of_ten": 0.7, "in_ωB97M-V": {"set_by": "the products' parting", "ΔH_kJ_per_mol": 279, "log10_of_the_prefactor_of_exp(−ΔH/RT)_per_s": 17.0}}}, "species": [{"species": "SbH3", "name": "antimony trihydride", "formula": "H3Sb", "spin": "singlet", "starts_relaxed": {"by the learned potential": 16, "by DFT, until clearly higher": 3}, "in_PBE0-D3(BJ)": {"bonds_to_the_centre": [{"ligand": "H", "count": 3, "distances_Å": {"Sb–H": 1.708}, "bond_order": 0.99, "relaxed_force_constant_N_per_m": 228, "ligand's_intrinsic_charge_e": -0.09}], "angles_degrees": {"H–Sb–H": [92]}, "centre's_charge_e": {"intrinsic": 0.26, "Bader": 0.97}, "dipole_moment_D": 0.26, "highest_filled_level_eV": -7.52, "orbital_gap_eV": 7.17, "zero_point_energy_kJ_per_mol": 50.2, "entropy_at_298_K_J_per_mol_K": 233, "strongest_harmonic_infrared_bands_[cm⁻¹,km/mol]": [[799, 57], [842, 38], [1971, 459]], "atoms_Å": "Sb 0.000 0.000 0.000; H 1.153 -0.791 -0.980; H -1.027 0.261 -1.340; H -0.774 -1.479 0.363"}}, {"species": "SbH2", "name": "antimony dihydride", "formula": "H2Sb", "spin": "doublet", "⟨S²⟩_in_ωB97M-V": 0.754, "starts_relaxed": {"by the learned potential": 8, "by DFT, until clearly higher": 3}, "in_PBE0-D3(BJ)": {"bonds_to_the_centre": [{"ligand": "H", "count": 2, "distances_Å": {"Sb–H": 1.712}, "bond_order": 0.99, "relaxed_force_constant_N_per_m": 225, "ligand's_intrinsic_charge_e": -0.09}], "angles_degrees": {"H–Sb–H": [90]}, "centre's_charge_e": {"intrinsic": 0.17, "Bader": 0.66}, "centre's_intrinsic_spin_population": 1.05, "dipole_moment_D": 0.24, "highest_filled_level_eV": -6.38, "orbital_gap_eV": 3.27, "zero_point_energy_kJ_per_mol": 28.4, "entropy_at_298_K_J_per_mol_K": 235, "strongest_harmonic_infrared_bands_[cm⁻¹,km/mol]": [[839, 34], [1955, 329]], "atoms_Å": "Sb 0.000 0.000 0.000; H -0.379 -0.362 1.630; H 1.387 -0.999 0.090"}}, {"species": "H", "name": "hydrogen atom", "formula": "H", "smiles": "[H]", "spin": "doublet", "⟨S²⟩_in_ωB97M-V": 0.75}], "run_times": ["search over shapes, conformers and spins, with the learned potential OrbMol-v2, 2 runs (3 to 4 atoms): 14 to 21 s each on 4 vCPUs (AMD EPYC).", "PBE0-D3(BJ) relaxations and vibrations, in the DFT code, 3 runs (1 to 4 atoms): 4 to 51 s each on 4 vCPUs (AMD EPYC, Intel Xeon).", "single points in four functionals, with PBE0's charges and bond orders, in the DFT code, 3 runs (1 to 4 atoms): 7 to 22 s each on 4 vCPUs (AMD EPYC, Intel Xeon).", "PBE0 single points without and with spin–orbit coupling, in the DFT code, 3 runs (1 to 4 atoms): 3 to 6 s each on 4 vCPUs (AMD EPYC).", "CCSD(T) in a triple-zeta basis, and MP2 in a quadruple-zeta one, in the DFT code, 3 runs (1 to 4 atoms): 2 to 7 s each on 4 vCPUs (AMD EPYC).", "PBE0-D3(BJ) single points of the two unrelaxed fragments, in the DFT code (3 atoms): 6 s on 4 vCPUs (AMD EPYC)."]}